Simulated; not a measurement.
{"formula": "ZnNb6S8", "space_group": "P-3", "property": "orbital make-up of the electronic states", "method": {"name": "r²SCAN, with Löwdin's projections of the states", "program": "our DFT code", "known_error": "In our tests on 61 crystals, our DFT code and VASP agreed within 0.05 eV on a centre and 1 point on a share nine times in ten, but another choice of orbitals often changes a share by 10 to 60% of itself, and typically moves a centre by 0.1 eV, or by 0.3 for an early metal's d and 0.7 for a metal's p."}, "notes": ["Our DFT code projects the states on free atoms' orbitals, made orthogonal by Löwdin's method, and our own script averages over energy, so counts and shares are approximate.", "A shell's centre is the mean energy of the middle 80% of its filled states, over all its element's atoms, and its marks are the means around their 10% and 90% points. Its count includes its share of the bonds, so a formally empty shell has one too.", "In our tests against measurement (in arXiv:1505.05245 and arXiv:2007.11150), r²SCAN put the d states of Zn and Cd 1.6 to 3.2 eV too high.", "Energies are from the Fermi level, and states are counted down to −17 eV. A shell may have gaps between its marks, so its centre is a mean and needn't be a level. Weight in a distant band can pull a mark far out, and the centre too.", "Densities of states are of both spins, and are converged to about 5%, except beside narrow peaks and in dips. Those at the Fermi level are averaged over about 0.1 eV, so beside a steep edge they take in its tail.", "The rest of the states lies in shells that aren't named, such as most elements' outer s, or in no orbital, as between the atoms. Most metals' empty p shells aren't projected on, so their neighbours' counts and shares take in part of that weight."], "values": {"filled_shells": {"Zn 3d": {"electrons_per_atom": 10.0, "centre_eV": -6.52, "lower_mark_eV": -6.6, "upper_mark_eV": -6.4}, "Nb 4d": {"electrons_per_atom": 4.2, "centre_eV": -3.04, "lower_mark_eV": null, "upper_mark_eV": -0.4}, "S 3p": {"electrons_per_atom": 4.5, "centre_eV": -4.48, "lower_mark_eV": -6.5, "upper_mark_eV": -2.5}}, "states_at_the_fermi_level_per_eV_per_atom": 0.35, "mean_states_per_eV_per_atom_in_ranges_from_the_fermi_level": {"−1.5 to 0 eV": 0.52, "−0.3 to 0 eV": 0.56, "0 to 0.3 eV": 0.25, "0 to 1.5 eV": 0.35}, "shares_at_the_fermi_level_percent": {"Nb 4d": 65, "S 3p": 17, "the rest": 17}, "states_at_the_fermi_level_per_eV_per_atom_of_its_element": {"Zn 3d": 0.001, "Nb 4d": 0.58, "S 3p": 0.12}}, "structure": {"cell": {"a": 9.656, "c": 3.363}, "sites": [["Zn", "1a", 0, 0, 0], ["Nb", "6g", 0.1109, 0.4852, 0.2503], ["S", "2d", "1/3", "2/3", 0.75], ["S", "6g", 0.0577, 0.7138, 0.2493]], "relaxed_in": "r²SCAN", "starting_structure": "a calculated one from the Materials Project"}, "ground_state": {"method": "r²SCAN", "program": "our DFT code", "energy_above_hull_meV_per_atom": 71, "magnetic_order": "none"}, "notes_on_the_results": {"notes": ["Part of Nb 4d lies far down, among the s bands, which pull its lower mark down to −8.8 eV, so that isn't given as a value.", "Within 1.5 eV of the Fermi level the density of states, per eV and atom and averaged over about 0.1 eV, is highest (0.91) at +1.35 eV. Within 1.5 eV of the Fermi level it is lowest (0.11) at +0.70 eV."]}, "run_times": {"this_property": ["Our DFT code, r²SCAN single point with density of states (15 atoms, 275 k-points, 1,280-point k-mesh for the density of states): 25 s on 16 vCPUs (AMD EPYC)."]}}